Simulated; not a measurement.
{"formula": "YbRh6As4", "space_group": "P-6m2", "property": "electric field gradients and quadrupole couplings", "method": {"name": "r²SCAN", "program": "dft", "known_error": "In our tests on 74 crystals, none a known magnet or with a U, 83 quadrupole couplings lay typically 10% from the measured ones, but small ones can be far off, and in four salts with nearly degenerate d orbitals Fe's Mössbauer splittings were mostly 1.6 to 3 times too large."}, "notes": ["The gradients are for atoms at rest. Vzz is the tensor's principal value of largest size. A coupling is the size of eQVzz/h, for the isotope's tabulated quadrupole moment Q (Stone, IAEA, INDC(NDS)-0833, 2021). A site's number counts its element's sites in the structure's order.", "Spin–orbit coupling is left out, which can move the gradients at and beside Yb. In our tests it moved some heavy elements' by next to nothing, and Bi's in Bi₂Se₃ by over half.", "The gradients are those of the magnetic state, whose order, uneven filling of the orbitals or slight distortion can give a site a gradient or an asymmetry that the structure's symmetry forbids. Where it makes a site's atoms differ, the largest is given. An NQR line leaves out the hyperfine field of that order, which would split it.", "The remaining notes are on the crystal's structure and ground state.", "r²SCAN binds trivalent Yb too weakly, by about 0.6 eV for each Yb atom beyond its usual error, and divalent YbCl₂ by 0.4, in our tests against measurement. It also puts Yb's filled 4f levels too high, which narrows the gap of a compound of divalent Yb or closes it."], "caution": "Some of these results are doubtful; see the notes after them.", "values": {"sites": {"Yb": {"Vzz_1e21_V_per_m2": null}, "Rh1": {"Vzz_1e21_V_per_m2": -1.67, "asymmetry": 0.27}, "Rh2": {"Vzz_1e21_V_per_m2": 2.05, "asymmetry": 0.78}, "As1": {"Vzz_1e21_V_per_m2": -2.24, "asymmetry": 0.0, "Vzz_axis": "along c", "isotope": "75As", "quadrupole_coupling_size_MHz": 16.9, "highest_NQR_line_MHz": 8.43}, "As2": {"Vzz_1e21_V_per_m2": -5.7, "asymmetry": 0.74, "Vzz_axis": "at right angles to c", "isotope": "75As", "quadrupole_coupling_size_MHz": 42.8, "highest_NQR_line_MHz": 23.3}}}, "structure": {"cell": {"a": 7.221, "c": 3.773}, "sites": [["Yb", "1a", 0, 0, 0], ["Rh", "3j", 0.5344, 0.4656, 0], ["Rh", "3k", 0.1992, 0.8008, 0.5], ["As", "1c", "1/3", "2/3", 0], ["As", "3k", 0.8122, 0.1878, 0.5]], "relaxed_in": "r²SCAN", "starting_structure": "a measured one from the Crystallography Open Database"}, "ground_state": {"method": "r²SCAN", "program": "dft", "energy_above_hull_meV_per_atom": 0, "magnetic_order": "ferromagnetic", "kind_of_order_is_decided_in_this_method": false}, "notes_on_the_results": {"notes": ["In 10²¹ V/m², Vzz comes out as −5.57 (asymmetry 0.00) at Yb. That isn't given as a value, since the f shell may be partly filled, and this calculation can't be relied on for which of its orbitals are filled.", "By Löwdin's projections, As1's p orbital along the axis of Vzz holds 1.16 electrons, and the two across it 1.13 each on average; As2's p orbital along the axis of Vzz holds 1.18 electrons, and the two across it 1.14 each on average. These counts move charge from anions to cations, so they compare only between sites with like neighbours, and to about 0.03 electron. In our tests an imbalance of under 0.2 electron followed the gradient poorly.", "At Rh1 and Rh2, a coarser mesh of k-points may change the gradient by up to a quarter, or by 0.04 × 10²¹ V/m² where it is small.", "The remaining notes are on the crystal's structure and ground state.", "The magnetic order is undecided, since the lowest states are too close to rank with confidence. DFT often gives a metal weak moments that the real one lacks, so this one's may not be real.", "Spin–orbit coupling takes the ground state's density of states at the Fermi level from 0.74 to 1.11 per eV per atom. So large a change may come from a sharp peak, and is then unreliable."]}, "run_times": {"this_property": ["r²SCAN single point with electric field gradients, 2 runs (11 atoms, spin-polarised): 83 s (637 k-points) and 2.8 min (1,377 k-points) on 16 vCPUs (AMD EPYC).", "r²SCAN single point (11 atoms, 637 k-points, spin-polarised): 87 s on 16 vCPUs (AMD EPYC).", "Together these used 91 vCPU-minutes."]}}